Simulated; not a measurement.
{"material": "amorphous Ti₅₇Ta₂₃Pb₁₂Si₈ oxide", "nominal_atomic_percent": {"O": 66.61, "Pb": 4.01, "Si": 2.67, "Ta": 7.68, "Ti": 19.03}, "how_its_cells_were_made": "The learned potential PET-MAD-S 1.6 cooled 6 melts of about 102 atoms (starting temperature 3100 to 4000 K) at 69 to 88 K/ps, with its pressure corrected to DFT's, to 45% of their starting temperature, and then to 300 K in a few ps. VASP, in r²SCAN+rVV10 without spin, then relaxed each glass's atoms and volume at 0 K. Springs kept the hot anions from pairing. So fast a quench leaves more disorder than a real glass has, and the composition may really crystallise or unmix.", "cells": 6, "density": {"method": "The volume that VASP's r²SCAN+rVV10 gave after the learned potential's quench.", "known_error": "It was 4% from the measured density (root mean square) in 45 oxide glasses and dense films.", "g_per_cm3": 5.62}, "thermal_conductivity": {"method": "Calculated by the harmonic theory of Allen and Feldman, in r²SCAN+rVV10 without spin, by our plane-wave PAW DFT code. That relaxed each cell's atoms again at its volume, to 0.003 eV/Å, and found its force constants by perturbation theory, at 500 eV and Γ. They were interpolated to 4×4×4 wavevectors, with the long-ranged forces of the Born charges. A mode's diffusivity sums its couplings to the others by the heat flux, and we gave that sum's delta function a Gaussian's standard deviation of 1.1 to 1.2 meV, which is four spacings of the lower half of the modes. The modes have Bose–Einstein statistics, and the structure is frozen at every temperature. Anharmonicity, the long free paths of sound waves, any electrons' heat and a film's interfaces are left out.", "known_error": "It usually reads low, and it failed its check on films. For about 55 bulk oxide glasses at room temperature, it gave a median 0.8 of the measured value, and 0.65 to 1.1 for eight in ten. About a quarter of those were measured as diffusivities, which we multiplied by our own heat capacities. For 19 oxide and nitride films the median was 0.8 too, but that range was 0.5 to 1.6, and it predicted the changes between one laboratory's films no better than assuming none. In–Zn and In–Ga–Zn oxides read 0.45 to 0.75, and no oxide of Hf or Zr could be checked. Other temperatures are nearly unchecked, and the cold values can be much lower still, as Si₃N₄'s was at 100 K.", "numerical_tests": "In tests on three to fourteen oxide cells each, other k-points, a higher cutoff or HSE06 moved the value at 300 K by under 2%. Twice the atoms moved Al₂O₃'s by 2%, and SiO₂'s by −1 ± 8%. VASP's force constants, with our own sum, agreed within 3% in two cells.", "cautions": ["Some of these results are doubtful; see the notes after them."], "at_300_k_w_per_m_k": 0.847, "its_standard_error_over_the_cells": 0.01, "by_cell_at_300_k_w_per_m_k": {"1": 0.839, "2": 0.889, "3": 0.826, "4": 0.849, "5": 0.871, "6": 0.806}, "thermal_diffusivity_at_300_k_mm2_per_s": 0.354, "by_temperature_w_per_m_k": {"100 K": 0.39, "150 K": 0.561, "200 K": 0.687, "250 K": 0.779, "300 K": 0.847, "400 K": 0.934, "500 K": 0.984, "600 K": 1.02}, "notes_on_the_results": {"cautions": ["In cell 2, some interpolated modes away from Γ are imaginary, and are left out."]}}, "minimum_thermal_conductivity": {"method": "Cahill and Pohl's formula, for comparison, with the speeds of sound from Voigt's averages of VASP's r²SCAN+rVV10 elastic constants. For those a learned potential proposed how the ions follow a strain.", "known_error": "For about 75 oxides and nitrides, the value at 300 K was a median 1.0 times the measured one, and 0.7 to 1.6 for eight in ten. Such cells' Young's moduli average about a fifth under the measured ones, so the speeds are probably a tenth low.", "longitudinal_and_transverse_speeds_km_per_s": [4.87, 2.61], "at_300_k_w_per_m_k": 0.93, "at_high_temperature_w_per_m_k": 1.0}, "thermodynamics": {"method": "Our harmonic sums over the same r²SCAN+rVV10 modes of our DFT code, at constant volume.", "known_error": "They weren't checked against measurements. They leave out anharmonicity, expansion, the glass transition and the configurational entropy.", "heat_capacity_j_per_g_k": {"100 K": 0.173, "150 K": 0.261, "200 K": 0.332, "250 K": 0.385, "300 K": 0.425, "400 K": 0.478, "500 K": 0.509, "600 K": 0.529}, "vibrational_entropy_at_300_k_j_per_k_and_mole_of_atoms": 19.3, "zero_point_energy_mev_per_atom": 73.3}, "vibrations": {"method": "Our sums over the same harmonic r²SCAN+rVV10 modes and Allen–Feldman diffusivities of our DFT code, with the cells pooled. A participation ratio is 1 where all atoms share a mode's energy equally.", "known_error": "They weren't checked against measurements. In four cells of various glasses, VASP's wavenumbers agreed within about 5 cm⁻¹ (root mean square). So small a cell describes the lowest band poorly, and overstates a localised mode's participation ratio.", "columns": ["per cent of the modes", "their mean diffusivity in mm²/s", "per cent of the conductivity at 300 K", "their mean participation ratio at Γ", "per cent of the infrared intensity at Γ, by the Born charges of every cell"], "by_wavenumber_per_cm": {"0 to 100": [9.9, 0.438, 16.6, 0.15, 1.1], "100 to 200": [15.1, 0.411, 22.9, 0.39, 4.4], "200 to 300": [17.1, 0.378, 22.1, 0.43, 12.4], "300 to 400": [14.6, 0.333, 15.1, 0.42, 16.9], "400 to 500": [12.6, 0.276, 9.2, 0.36, 17.1], "500 to 600": [10.2, 0.264, 6.0, 0.3, 18.4], "600 to 700": [7.5, 0.276, 3.8, 0.26, 13.1], "700 to 800": [4.6, 0.328, 2.2, 0.24, 6.2], "800 to 900": [4.4, 0.293, 1.5, 0.18, 5.4], "900 to 1000": [3.1, 0.17, 0.5, 0.1, 3.4], "1000 to 1100": [0.9, 0.107, 0.1, 0.04, 1.5]}}, "dielectric_response": {"method": "Perturbation theory in r²SCAN+rVV10 by our DFT code, on a shifted 2×2×2 mesh, with the ions' part from the harmonic modes at Γ. One soft mode can dominate that part in a cell, so these are medians over every cell.", "known_error": "These weren't themselves checked against measurements. In 356 oxide cells both constants were a median 2% above those of a method in VASP, whose static constant erred by about 25% against measured oxides. That one was 1.6 to 1.8 times too high for five of nine films with much La or Zr, and only 0.4 to 0.6 of the four highest measured constants, those of Nb₂O₅, SrTa₂O₆, LaLuO₃ and a bismuth borate.", "electronic_dielectric_constant": 4.89, "static_dielectric_constant": 25.7, "mean_born_charges_e": {"O": -2.55, "Pb": 3.42, "Si": 4.13, "Ta": 6.25, "Ti": 5.14}}, "run_times": ["r²SCAN+rVV10 relaxation, perturbation theory with a field and Allen–Feldman sums in our DFT code, 6 runs (99 to 102 atoms): 563 to 709 s each on 16 vCPUs (AMD EPYC)."]}